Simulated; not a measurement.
{"formula": "Mg4Zn2Ga", "space_group": "R-3m", "property": "relaxed structure and formation energy", "method": {"name": "r²SCAN", "program": "dft", "known_error": "On alloys and other crystals with few anions or none in our tests, it missed measured formation enthalpies by 0.05 eV per atom and volumes by 1.5% on average. Its competing phases and elements may have used any of our builds. Put on one zero, their energies agreed within 0.13 meV per atom in nine of ten, but about one magnetic run in fifty ended in another state."}, "notes": ["A learned potential took the relaxation's first steps, and DFT finished it. No distortion of lower symmetry was looked for, except any that an order of spins or orbitals brings, so the crystal may be unstable against one.", "The hull is built from a list of measured and predicted phases of these elements, in the same method. Most of those were relaxed by a learned potential and then loosely by DFT, which in a few left the potential's cell as it was.", "The states at the Fermi level are averaged over about 0.1 eV.", "A label such as Mg1 counts that element's sites, in the structure's order.", "The formation energy is relative to hcp Mg, hcp Zn and α-Ga.", "Our list of phases has no other structure of this formula, so none was compared."], "caution": "Some of these results are doubtful; see the notes after them.", "values": {"formation_energy_eV_per_atom": -0.031, "energy_above_hull_meV_per_atom": 111, "cohesive_energy_eV_per_atom": 1.83, "band_gap_eV": 0.0, "states_at_fermi_level_per_eV_per_atom": 0.38, "unenhanced_sommerfeld_coefficient_mJ_per_K2_per_mol_of_atoms": 0.89, "density_g_per_cm3": 3.6, "volume_Å3_per_atom": 19.63, "magnetic_order": "none", "dimensions_of_bonding": 3, "is_polar": false, "nearest_neighbours_Å": {"Mg–Zn": 2.75, "Mg–Ga": 2.85}, "neighbours": {"Mg1": "4 Zn (1 at 2.75 and 3 at 2.83 Å), 1 Ga at 2.90 Å and 6 Mg (3 at 3.17 and 3 at 3.24 Å)", "Mg2": "4 Zn (3 at 2.78 and 1 at 2.93 Å), 3 Ga at 2.85 Å and 3 Mg at 3.24 Å", "Zn": "8 Mg at 2.75 to 2.93 Å and 3 Ga at 3.25 Å", "Ga": "8 Mg (6 at 2.85 and 2 at 2.90 Å) and 6 Zn at 3.25 Å"}, "lowest_mixture_of_other_formulas": [{"formula": "Mg5Ga2", "space_group": "Ibam", "share_of_atoms": 0.5, "formation_energy_eV_per_atom": -0.142, "structure_is_from": "the Materials Project"}, {"formula": "MgZn2", "space_group": "P6_3/mmc", "share_of_atoms": 0.429, "formation_energy_eV_per_atom": -0.165, "structure_is_from": "the Materials Project"}, {"formula": "Mg", "share_of_atoms": 0.071}], "energy_above_that_mixture_meV_per_atom": 111}, "structure": {"cell": {"a": 4.586, "c": 22.631}, "sites": [["Mg", "6c", 0, 0, 0.1282], ["Mg", "6c", 0, 0, 0.3793], ["Zn", "6c", 0, 0, 0.2499], ["Ga", "3a", 0, 0, 0]], "relaxed_in": "r²SCAN", "before_relaxation": {"source": "a calculated one from the Alexandria database", "space_group": "R-3m", "cell": {"a": 4.662, "c": 22.58}, "sites": [["Mg", "6c", 0, 0, 0.1286], ["Mg", "6c", 0, 0, 0.3806], ["Zn", "6c", 0, 0, 0.2515], ["Ga", "3a", 0, 0, 0]]}}, "notes_on_the_results": {"notes": ["In a separate calculation of its elastic constants at 0 K, a strain lowered the structure's energy, so it came out mechanically unstable. These values are for it undistorted.", "No lower state came from starting with parallel or opposed spins."]}, "run_times": {"relaxation_and_ground_state": ["The learned potential PET-MAD, first guess at the structure, which DFT may not use (7 atoms): 9 s on 4 vCPUs (AMD EPYC).", "r²SCAN single point, 8 runs: from 11 s (7 atoms, 256 k-points, spin-polarised, light settings) to 23 s (7 atoms, 864 k-points) on 4 vCPUs (Intel Xeon), summing to 2.1 min.", "r²SCAN single point, 2 runs (14 atoms, 128 k-points, spin-polarised, light settings): 9 to 18 s each on 16 vCPUs (Intel Xeon).", "r²SCAN relaxation (7 atoms, 256 k-points, 4 steps): 21 s on 4 vCPUs (Intel Xeon).", "r²SCAN relaxation (7 atoms, 864 k-points, 5 steps): 18 s on 16 vCPUs (Intel Xeon).", "r²SCAN single point with band energies (7 atoms, 392 k-points, bands at 154 k-points): 34 s on 4 vCPUs (Intel Xeon).", "Together these used 25 vCPU-minutes."]}}